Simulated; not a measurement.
{"formula": "RbClO4", "space_group": "F-43m", "property": "elastic stiffness", "method": {"name": "r²SCAN, from the stresses under strains of about 1% with the atoms relaxed, at 0 K", "program": "dft", "known_error": "In our tests of r²SCAN on semiconductors and insulators without moments, the bulk modulus was typically 6% from the measured one (167 crystals), and the shear modulus 4%, mostly too high (57)."}, "notes": ["The constants are the independent ones, in Voigt's notation.", "The first three moduli are a polycrystal's, as Hill's means of Reuss's and Voigt's bounds, and they give the sound speeds and the Debye temperature. The hydrostatic bulk modulus is a single crystal's, in the limit of zero pressure. The minimum conductivity is Cahill's estimate of what vibrations alone would carry in the same solid fully disordered, at high temperature, and isn't the crystal's.", "An elastically stable crystal can still have unstable vibrations.", "The remaining notes are on the crystal's structure and ground state.", "A real form can lie above another if it is made at high pressure or temperature. DFT can also misrank two forms, as r²SCAN puts rutile above anatase, and hcp Co above bcc.", "The gap in r²SCAN is typically 20 to 30% too narrow, by our tests."], "values": {"bulk_modulus_GPa": 16.2, "shear_modulus_GPa": 8.9, "young_modulus_GPa": 22.6, "poisson_ratio": 0.27, "elastically_stable": true, "elastic_constants_GPa": {"C11": 29.9, "C12": 9.3, "C44": 8.1}, "density_g_per_cm3": 2.78, "hydrostatic_bulk_modulus_GPa": 16.2, "bulk_modulus_bounds_GPa": [16.2, 16.2], "shear_modulus_bounds_GPa": [8.9, 9.0], "universal_anisotropy_index": 0.06, "bulk_over_shear_modulus": 1.81, "young_moduli_along_x_y_z_GPa": [25.5, 25.5, 25.5], "linear_compressibilities_along_x_y_z_per_TPa": [20.6, 20.6, 20.6], "longitudinal_sound_speed_km_per_s": 3.18, "transverse_sound_speed_km_per_s": 1.79, "mean_sound_speed_km_per_s": 1.99, "debye_temperature_K": 225, "minimum_lattice_thermal_conductivity_W_per_m_K": 0.54}, "measured": ["Measured on RbClO4 (Pnma): bulk modulus 17.1 GPa.", "Measured on RbClO4 (Pnma): density 3.01 g/cm³.", "Measured on RbClO4 (Pnma): density 3.04 g/cm³ (298 K)."], "structure": {"cell": {"a": 7.614}, "sites": [["Rb", "4a", 0, 0, 0], ["Cl", "4b", 0.5, 0.5, 0.5], ["O", "16e", 0.39, 0.39, 0.39]], "relaxed_in": "r²SCAN", "starting_structure": "a calculated one from the Materials Project"}, "ground_state": {"method": "r²SCAN", "program": "dft", "energy_above_hull_meV_per_atom": 53, "magnetic_order": "none"}, "notes_on_the_results": {"notes": ["The remaining notes are on the crystal's structure and ground state.", "Another structure of this formula, a measured one (COD 5910290) in space group Pnma, lies 35 meV per atom below the crystal."]}, "run_times": {"this_property": ["r²SCAN relaxation in a fixed cell for the elastic constants, 2 runs (6 atoms, 6×6×6 k-mesh): 10 s (4 steps) and 11 s (5 steps) on 4 vCPUs (AMD EPYC)."]}}